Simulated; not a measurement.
{"material": "amorphous SiO₂/largely crystalline HfO₂ with an oxide layer of 75% Nb and 25% Zr", "family": "dipole layers between amorphous silica and largely crystalline hafnia", "design": {"dopant": "Nb", "codopant": "Zr", "share": 25}, "added_cations_1e14_per_cm2": {"Nb": 5.44, "Zr": 1.81}, "method": "Learned potentials made this structure. NEP89 quenched the two films, and PET-MAD relaxed them, and then, with every mass set to 25 u, melted the middle of the stack at 5000 K, held it at 3200 K for 4.5 ps, cooled it to 1400 K in 9 ps and then to 100 K, and relaxed it. r²SCAN at 500 eV (PAW, Γ point, dipole correction) then relaxed it for up to 12 steps, towards 0.12 eV/Å. Atoms tagged 0 stayed where the potentials put them, and those tagged 2 moved as one body. The undoped stacks' and crystalline oxides' values were calculated beforehand in the DFT code, with the same PAW files. A threshold shift is the vacuum step of a blank, which is the same stack with a layer of HfO₂, less this stack's.", "check_against_measurements": "This method missed its check: for six elements, differences between mean shifts were 0.32 V off, where 0.25 was allowed and predicting no change gives 0.44. That supports a large change's direction, and not its size. The other quantities are unchecked. No measured shift was compared for Nb. No measured shift was compared for Zr.", "limits": "There is no silicon channel, gate metal or fixed charge, and the layer was put at the interface by hand. The potentials have no explicit long-range electrostatics. PET-MAD's energies favour large dipoles more than r²SCAN's do, so it probably exaggerates differences between layers. The slab's free faces can set its gap. The melt's height is fixed by an assumed volume for each oxide, which the added thickness mostly repeats.", "note": "This is one small glass. Its step scatters from glass to glass by 0.6 to 1.2 V, depending on the layer, so only the mean of many is a prediction. A state's shares are as the DFT code divides it among the atoms, and another division would give other shares.", "zero_of_the_shifts": "The blank only adds HfO₂ to HfO₂, which should shift nothing, yet its vacuum step lies 0.26 ± 0.05 V from that of the stack with no layer, for an unknown cause. So the zero of these shifts is unsure by about that much, and those from the blank were mostly more negative than the measured ones. This layer's mean shift is negative from the blank and positive from the stack with no layer, so the calculation doesn't show which way it moves a threshold.", "threshold_shift_of_all_cells_V": {"mean": -0.156, "standard_error": 0.06, "cells": 126, "mean_from_the_stack_with_no_layer": 0.112}, "r2SCAN": {"vacuum_step_hafnia_less_silica_eV": -0.789, "slab_gap_eV": 3.072, "highest_filled_state_shares": {"O": 0.95, "Si": 0.0, "Hf": 0.04, "Zr": 0.0, "Nb": 0.0}, "lowest_empty_state_shares": {"O": 0.32, "Si": 0.01, "Hf": 0.02, "Zr": 0.0, "Nb": 0.65}, "threshold_shift_V": -0.888, "largest_force_left_eV_per_angstrom": 0.049, "dopants": {"Nb": {"effective_coordination_number": 5.02, "oxygen_bond_angstrom": 1.92, "share_of_its_oxygens_on_Si": 0.43, "share_of_its_oxygens_on_Hf": 0.43}, "Zr": {"effective_coordination_number": 5.93, "oxygen_bond_angstrom": 2.129, "share_of_its_oxygens_on_Si": 0.23, "share_of_its_oxygens_on_Hf": 0.85}}, "Si_O_Si_bridges": 39, "oxygens_on_one_Si": 18, "O_O_bonds": 0}, "structure_from_the_learned_potentials": {"cell_angstrom": [10.5, 10.5, 30.0], "elements": "O O O O Si O O Si Si Si O O Si O O O O Si Si O O O O O Si Si O Si O O O O O Si Si Si O Si Si Si Si O O O O O O Si O O O O O O O O O O Si Si Si O O Si O O Si O O O Si O O O Hf O O Hf O O O Hf O O Hf O Hf Hf O O O O Hf Hf Hf O O O Hf Hf O O O O O O O Hf Hf Hf Hf O O Hf Hf O O O O Hf O O Hf Hf O Hf O Hf O O O Hf O O O O O O Hf O O O O O Zr O O O O Nb O O O O O O O Nb O Nb O Zr O Nb O O O Nb O O Nb", "tags": "010010111110011101101110100110101000000001110010011010100001000001101110212112121222212221121112211222222211111112221111121121121212121222221211111111111111111111111111111", "positions_angstrom": [[6.782, 2.084, 7.599], [10.414, 7.274, 10.315], [2.41, 1.189, 8.396], [6.141, 0.869, 5.359], [0.551, 0.606, 16.404], [6.708, 7.78, 6.628], [3.257, 4.009, 14.641], [10.446, 1.246, 11.567], [3.857, 6.428, 11.532], [7.92, 8.074, 14.907], [10.485, 2.751, 12.244], [4.824, 8.987, 5.48], [7.979, 6.825, 7.046], [3.686, 5.003, 12.275], [4.625, 6.04, 10.13], [0.841, 8.485, 12.676], [10.348, 5.186, 8.281], [2.436, 0.414, 9.827], [9.554, 6.384, 9.227], [9.706, 1.882, 8.002], [1.376, 1.001, 10.894], [6.715, 7.317, 14.108], [8.692, 5.322, 10.118], [5.014, 4.557, 7.796], [6.366, 3.133, 15.026], [10.426, 5.354, 6.666], [1.465, 5.712, 6.214], [0.928, 7.26, 11.605], [2.126, 9.369, 9.442], [2.702, 5.34, 8.492], [6.765, 6.596, 11.563], [10.083, 3.88, 6.109], [9.163, 8.526, 13.96], [9.359, 0.531, 8.836], [7.016, 2.098, 5.986], [4.957, 0.007, 6.088], [5.346, 5.989, 5.538], [6.513, 0.741, 8.456], [1.21, 9.049, 8.12], [5.143, 7.518, 6.147], [9.977, 2.309, 6.455], [4.317, 6.517, 15.01], [10.07, 0.245, 12.756], [0.602, 5.832, 12.366], [9.336, 6.486, 6.17], [7.905, 10.429, 8.475], [3.839, 0.663, 10.534], [2.366, 6.455, 7.365], [0.948, 1.643, 6.12], [6.656, 1.616, 14.513], [6.232, 1.194, 9.972], [7.331, 5.355, 7.235], [0.555, 10.144, 15.041], [8.602, 1.874, 5.646], [3.864, 3.436, 9.798], [1.222, 7.476, 7.91], [6.362, 3.542, 5.586], [3.753, 7.246, 7.011], [2.174, 0.802, 6.8], [5.102, 7.537, 14.051], [5.979, 4.816, 6.516], [10.334, 9.829, 8.395], [5.356, 10.391, 7.685], [4.13, 4.898, 9.113], [1.809, 9.721, 6.772], [5.239, 3.164, 16.239], [4.173, 3.91, 13.356], [3.577, 0.885, 5.98], [9.369, 1.008, 10.387], [2.432, 7.051, 11.093], [10.436, 9.466, 13.674], [8.545, 7.534, 8.366], [7.676, 5.531, 22.814], [9.395, 6.918, 20.982], [2.424, 6.65, 23.111], [2.422, 6.9, 20.975], [9.753, 0.212, 17.303], [9.426, 1.399, 23.112], [0.657, 6.792, 19.124], [7.674, 8.057, 22.622], [0.577, 1.567, 19.128], [4.174, 4.067, 24.211], [4.166, 2.81, 22.628], [5.925, 8.023, 24.574], [2.424, 1.402, 23.112], [7.76, 6.826, 18.954], [5.927, 6.649, 23.106], [4.174, 9.316, 24.209], [2.427, 5.216, 24.641], [8.422, 7.008, 15.977], [0.66, 9.606, 19.058], [0.672, 8.057, 22.625], [7.68, 8.243, 20.459], [2.317, 0.276, 19.349], [4.15, 3.057, 20.457], [5.928, 5.215, 24.634], [0.673, 2.808, 22.63], [5.953, 9.386, 20.702], [3.789, 1.692, 16.795], [5.926, 1.399, 23.111], [9.426, 2.772, 24.582], [2.422, 8.024, 24.58], [5.925, 10.463, 24.637], [2.426, 10.465, 24.638], [4.174, 0.284, 22.818], [7.674, 2.807, 22.626], [9.442, 4.139, 20.684], [9.479, 5.609, 19.329], [7.674, 3.001, 20.44], [0.69, 2.961, 20.533], [4.152, 8.315, 20.515], [4.106, 9.742, 19.032], [8.584, 4.782, 13.086], [0.675, 9.312, 24.209], [7.676, 9.312, 24.207], [9.426, 10.462, 24.639], [2.611, 3.258, 16.991], [2.396, 9.397, 20.846], [5.95, 6.897, 20.931], [7.766, 5.351, 16.778], [5.911, 4.142, 20.672], [7.676, 0.282, 22.82], [2.44, 5.672, 19.283], [5.852, 5.646, 19.27], [9.424, 8.02, 24.577], [0.665, 8.245, 20.542], [4.072, 1.719, 18.89], [7.677, 4.065, 24.207], [5.898, 1.635, 20.868], [9.424, 5.214, 24.636], [0.81, 4.218, 18.854], [0.676, 4.064, 24.214], [2.063, 0.496, 17.12], [5.924, 2.775, 24.579], [2.438, 1.64, 20.944], [0.676, 0.281, 22.819], [0.677, 5.529, 22.82], [2.424, 2.774, 24.584], [9.427, 6.648, 23.107], [4.166, 8.059, 22.624], [2.434, 4.181, 20.728], [4.174, 5.533, 22.819], [7.708, 9.664, 18.915], [4.152, 4.455, 18.838], [5.955, 0.308, 19.229], [6.233, 3.661, 11.043], [9.387, 9.445, 20.696], [4.066, 0.93, 15.028], [4.128, 6.927, 19.049], [0.854, 4.026, 16.818], [7.702, 3.849, 15.536], [7.776, 1.601, 18.999], [7.319, 9.455, 15.497], [0.357, 2.252, 16.216], [4.216, 2.469, 12.566], [5.756, 4.086, 13.818], [5.824, 5.701, 17.16], [7.441, 5.049, 11.498], [0.394, 4.553, 14.934], [5.76, 0.065, 15.251], [5.556, 0.452, 17.086], [3.974, 5.026, 16.316], [2.16, 5.621, 17.083], [9.387, 0.3, 19.221], [9.711, 5.054, 17.294], [4.877, 9.082, 14.468], [7.634, 4.404, 18.793], [10.356, 4.383, 13.213], [9.387, 1.613, 20.948], [4.549, 7.464, 12.523], [4.876, 2.255, 10.811]]}, "structure_after_r2SCAN": {"cell_angstrom": [10.5, 10.5, 30.0], "elements": "O O O O Si O O Si Si Si O O Si O O O O Si Si O O O O O Si Si O Si O O O O O Si Si Si O Si Si Si Si O O O O O O Si O O O O O O O O O O Si Si Si O O Si O O Si O O O Si O O O Hf O O Hf O O O Hf O O Hf O Hf Hf O O O O Hf Hf Hf O O O Hf Hf O O O O O O O Hf Hf Hf Hf O O Hf Hf O O O O Hf O O Hf Hf O Hf O Hf O O O Hf O O O O O O Hf O O O O O Zr O O O O Nb O O O O O O O Nb O Nb O Zr O Nb O O O Nb O O Nb", "tags": "010010111110011101101110100110101000000001110010011010100001000001101110212112121222212221121112211222222211111112221111121121121212121222221211111111111111111111111111111", "positions_angstrom": [[6.782, 2.084, 7.599], [10.405, 7.158, 10.357], [2.41, 1.189, 8.396], [6.141, 0.869, 5.359], [0.305, 0.128, 16.528], [6.708, 7.78, 6.628], [3.013, 3.828, 14.579], [10.448, 1.072, 11.595], [3.827, 6.28, 11.6], [7.84, 7.869, 14.897], [10.5, 2.555, 12.306], [4.824, 8.987, 5.48], [7.979, 6.825, 7.046], [3.655, 4.822, 12.263], [4.626, 5.993, 10.181], [0.795, 8.288, 12.723], [10.348, 5.186, 8.281], [2.454, 0.37, 9.813], [9.529, 6.352, 9.23], [9.706, 1.882, 8.002], [1.384, 0.853, 10.918], [6.595, 6.993, 14.293], [8.608, 5.298, 10.063], [5.014, 4.557, 7.796], [6.176, 2.927, 15.188], [10.426, 5.354, 6.666], [1.465, 5.712, 6.214], [0.898, 7.072, 11.661], [2.165, 9.328, 9.41], [2.702, 5.34, 8.492], [6.769, 6.486, 11.723], [10.083, 3.88, 6.109], [9.012, 8.245, 13.823], [9.359, 0.531, 8.836], [7.016, 2.098, 5.986], [4.957, 0.007, 6.088], [5.346, 5.989, 5.538], [6.513, 0.741, 8.456], [1.21, 9.049, 8.12], [5.143, 7.518, 6.147], [9.977, 2.309, 6.455], [4.168, 6.228, 15.158], [10.016, 0.019, 12.722], [0.559, 5.657, 12.439], [9.336, 6.486, 6.17], [7.905, 10.429, 8.475], [3.874, 0.61, 10.472], [2.366, 6.455, 7.365], [0.948, 1.643, 6.12], [6.513, 1.428, 14.657], [6.245, 1.206, 9.967], [7.331, 5.355, 7.235], [0.319, 9.824, 15.076], [8.602, 1.874, 5.646], [3.891, 3.418, 9.777], [1.222, 7.476, 7.91], [6.362, 3.542, 5.586], [3.753, 7.246, 7.011], [2.174, 0.802, 6.8], [4.98, 7.253, 14.228], [5.979, 4.816, 6.516], [10.334, 9.829, 8.395], [5.356, 10.391, 7.685], [4.13, 4.898, 9.113], [1.809, 9.721, 6.772], [4.962, 2.82, 16.315], [4.049, 3.726, 13.385], [3.577, 0.885, 5.98], [9.378, 0.971, 10.392], [2.403, 6.897, 11.144], [10.296, 9.22, 13.653], [8.545, 7.534, 8.366], [7.435, 4.728, 22.916], [9.106, 6.134, 21.08], [2.183, 5.847, 23.212], [2.203, 6.145, 21.099], [9.554, -0.415, 17.407], [9.185, 0.595, 23.214], [0.423, 6.035, 19.294], [7.433, 7.254, 22.724], [0.358, 0.836, 19.239], [3.933, 3.263, 24.312], [3.925, 2.007, 22.729], [5.683, 7.22, 24.675], [2.183, 0.598, 23.214], [7.606, 6.163, 18.92], [5.685, 5.846, 23.207], [3.932, 8.512, 24.31], [2.186, 4.413, 24.742], [8.4, 6.897, 16.041], [0.424, 8.874, 19.146], [0.43, 7.253, 22.726], [7.451, 7.49, 20.539], [2.101, -0.45, 19.414], [3.895, 2.295, 20.585], [5.686, 4.411, 24.736], [0.431, 2.004, 22.731], [5.735, 8.624, 20.791], [3.551, 1.249, 16.912], [5.684, 0.596, 23.212], [9.184, 1.968, 24.684], [2.181, 7.22, 24.682], [5.683, 9.66, 24.739], [2.184, 9.662, 24.74], [3.933, -0.519, 22.92], [7.433, 2.004, 22.728], [9.238, 3.34, 20.838], [9.236, 4.822, 19.477], [7.426, 2.259, 20.569], [0.458, 2.2, 20.651], [3.932, 7.581, 20.611], [3.904, 9.018, 19.105], [8.562, 4.538, 13.093], [0.433, 8.509, 24.311], [7.434, 8.508, 24.309], [9.184, 9.658, 24.741], [2.355, 2.786, 16.822], [2.175, 8.642, 20.904], [5.767, 6.114, 20.994], [7.604, 5.324, 16.878], [5.634, 3.358, 20.824], [7.434, -0.521, 22.922], [2.218, 4.952, 19.416], [5.613, 4.846, 19.373], [9.183, 7.217, 24.678], [0.438, 7.507, 20.646], [3.755, 1.028, 18.981], [7.435, 3.262, 24.309], [5.636, 0.851, 20.955], [9.182, 4.411, 24.738], [0.52, 3.487, 18.911], [0.434, 3.26, 24.315], [1.834, -0.009, 17.188], [5.682, 1.971, 24.68], [2.204, 0.856, 21.055], [0.434, -0.523, 22.921], [0.436, 4.726, 22.922], [2.182, 1.971, 24.686], [9.185, 5.845, 23.209], [3.925, 7.256, 22.726], [2.166, 3.415, 20.822], [3.932, 4.73, 22.921], [7.483, 8.93, 18.999], [3.917, 3.711, 18.965], [5.746, -0.423, 19.312], [6.206, 3.606, 11.153], [9.156, 8.676, 20.79], [3.925, 0.61, 15.12], [3.876, 6.195, 19.169], [0.575, 3.538, 16.92], [7.451, 3.725, 15.717], [7.554, 0.878, 19.119], [7.284, 9.289, 15.41], [0.034, 1.773, 16.416], [4.138, 2.307, 12.563], [5.563, 3.889, 13.99], [5.614, 5.208, 17.299], [7.464, 4.958, 11.518], [0.205, 4.169, 15.039], [5.653, -0.178, 15.349], [5.405, 0.034, 17.193], [3.746, 4.645, 16.351], [1.943, 5.084, 17.259], [9.176, -0.431, 19.336], [9.43, 4.6, 17.388], [4.773, 8.777, 14.686], [7.406, 3.724, 19.078], [10.339, 4.165, 13.276], [9.17, 0.803, 21.044], [4.481, 7.248, 12.675], [4.861, 2.221, 10.821]]}, "run_times": ["melt and quench of 2 cells with the learned potential PET-MAD, 64 runs (171 atoms): 4,089 to 6,558 s each on 4 vCPUs (AMD EPYC).", "r²SCAN relaxation, 128 runs (171 atoms): 105 to 1,025 s each on 16 vCPUs (AMD EPYC, Intel Xeon).", "HSE06 single point, 4 runs (171 atoms): 503 to 756 s each on 16 vCPUs (AMD EPYC)."]}